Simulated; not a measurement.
{"formula": "BaH(OH)", "space_group": "P4/nmm", "property": "orbital make-up of the electronic states", "method": {"name": "r²SCAN, with Löwdin's projections of the states", "program": "our DFT code", "known_error": "In our tests on 61 crystals, our DFT code and VASP agreed within 0.05 eV on a centre and 1 point on a share nine times in ten, but another choice of orbitals often changes a share by 10 to 60% of itself, and typically moves a centre by 0.1 eV, or by 0.3 for an early metal's d and 0.7 for a metal's p."}, "notes": ["Our DFT code projects the states on free atoms' orbitals, made orthogonal by Löwdin's method, and our own script averages over energy, so counts and shares are approximate.", "A shell's centre is the mean energy of the middle 80% of its filled states, over all its element's atoms, and its marks are the means around their 10% and 90% points. Its count includes its share of the bonds, so a formally empty shell has one too.", "What a shell has below the lowest energy that is counted, as in the 2s bands of N, O and F, is left out, so its count can be short.", "Energies are from the valence-band top, and states are counted down to −12 eV, or −17 for Ba 5p. A shell may have gaps between its marks, so its centre is a mean and needn't be a level. Weight in a distant band can pull a mark far out, and the centre too.", "The shares of the highest filled and the lowest empty state are means over any states that are degenerate with them. Those within 0.3 eV can differ, since a flatter band nearby can outweigh that state.", "The rest of the states lies in shells that aren't named, such as most elements' outer s, or in no orbital, as between the atoms. Most metals' empty p shells aren't projected on, so their neighbours' counts and shares take in part of that weight.", "The empty d shell of Ba is projected on for the shares, and not for the counts.", "The d shell of Ba is wide enough to take in part of the neighbours' states, so its weight in the filled states can be too high.", "These states are calculated without spin–orbit coupling, which would split Ba 5p.", "The remaining notes are on the crystal's structure and ground state.", "The gap in r²SCAN is typically 20 to 30% too narrow, by our tests."], "structure": {"origin_choice": 2, "cell": {"a": 4.073, "c": 6.756}, "sites": [["Ba", "2c", 0.25, 0.25, 0.2628], ["O", "2c", 0.25, 0.25, 0.656], ["H", "2a", 0.75, 0.25, 0], ["H", "2c", 0.25, 0.25, 0.7996]], "relaxed_in": "r²SCAN", "starting_structure": "a calculated one from the Open Quantum Materials Database"}, "values": {"filled_shells": {"Ba 5p": {"electrons_per_atom": 5.9, "centre_eV": -11.37, "lower_mark_eV": -11.7, "upper_mark_eV": -10.6}, "O 2p": {"electrons_per_atom": 5.3, "centre_eV": -3.11, "lower_mark_eV": -6.0, "upper_mark_eV": -1.9}, "H 1s": {"electrons_per_atom": 1.0, "centre_eV": -1.33, "lower_mark_eV": -6.3, "upper_mark_eV": -0.2}}, "shares_within_0.3_eV_of_the_valence_band_top_percent": {"H 1s": 63, "Ba 5d": 31, "O 2p": 3, "the rest": 3}, "shares_within_0.3_eV_of_the_conduction_band_bottom_percent": {"Ba 5d": 98, "O 2p": 1, "H 1s": 1, "the rest": 1}, "shares_of_the_highest_filled_state_percent": {"H 1s": 64, "Ba 5d": 35, "the rest": 1}, "shares_of_the_lowest_empty_state_percent": {"Ba 5d": 100}}, "ground_state": {"method": "r²SCAN", "program": "our DFT code", "energy_above_hull_meV_per_atom": 0, "magnetic_order": "none"}, "notes_on_the_results": {"notes": ["The highest energy at which Ba 5p holds most of the states is −11.02 eV, and the next band begins 4.95 eV above that."]}, "run_times": {"this_property": ["Our DFT code, r²SCAN single point with density of states, 2 runs (8 atoms, 144 k-points, 1,568-point k-mesh for the density of states): 9 to 25 s each on 4 vCPUs.", "Of these, the runs added for the analysis of the shells (methods run: r²SCAN) used 36 vCPU-seconds.", "Of these, the runs added for the analysis of the band edges (methods run: r²SCAN) used 1.7 vCPU-minutes.", "A calculation may also rest on runs that weren't added for it."]}}